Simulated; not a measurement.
{"formula": "ZrBi", "space_group": "P4/nmm", "property": "plasma frequency and Fermi velocity", "method": {"name": "r²SCAN+rVV10", "program": "The DFT code and BoltzTraP2 26.3.1", "known_error": "In our tests on 28 metals, its plasma frequencies missed the measured ones by 13% in the median and were mostly too high, most of all in the magnets Fe and FeSn, at 1.7 and 2.6 times the measured."}, "notes": ["BoltzTraP2 interpolated the bands from 450 irreducible k-points. The sums over the Fermi surface are at 300 K, without spin–orbit coupling. The plasma frequency is Drude's, unscreened. All electrons are taken to have one mean free path λ, which isn't calculated. Correlations that make electrons heavier are left out."], "structure": {"origin_choice": 2, "cell": {"a": 3.991, "c": 6.373}, "sites": [["Zr", "2c", 0.25, 0.25, 0.1551], ["Bi", "2c", 0.25, 0.25, 0.6798]], "relaxed_in": "r²SCAN+rVV10", "starting_structure": "a calculated one from the Alexandria database"}, "values": {"plasma_frequency_eV": 4.53, "rms_fermi_velocity_1e5_m_per_s": 6.11, "resistivity_times_mean_free_path_1e-16_ohm_m2": 15.5, "lowest_plasma_frequency_eV": 2.61, "highest_plasma_frequency_eV": 5.23, "resistivity_times_mean_free_path_along_best_axis_1e-16_ohm_m2": 11.9, "resistivity_times_mean_free_path_along_worst_axis_1e-16_ohm_m2": 39.0}, "ground_state": {"method": "r²SCAN+rVV10", "program": "dft", "energy_above_hull_meV_per_atom": 54, "magnetic_order": "none"}, "notes_on_the_results": {"notes": ["The plasma frequency is 5.23 eV in the ab plane and 2.61 along c, with a root mean square of 4.53. On their own k-mesh, these sums have 0.53 states per eV and atom at the Fermi level.", "The resistivity times λ is 11.9 × 10⁻¹⁶ Ω m² in the ab plane and 39.0 along c, with a harmonic mean of 15.5.", "The remaining notes are on the crystal's structure and ground state.", "The crystal lies 54 meV per atom above another structure of this formula, a measured one (COD 8100032) in space group Cmcm."]}, "run_times": {"this_property": ["r²SCAN+rVV10 single point with band energies, 4 runs (4 atoms, 400 k-points): from 9 s to 21 s (both of those: bands at 320 k-points) on 4 vCPUs, summing to 61 s.", "r²SCAN+rVV10 single point with band energies (4 atoms, 400 k-points, bands at 450 k-points): 6 s on 16 vCPUs (Intel Xeon).", "BoltzTraP2, band interpolation and Boltzmann transport, 3 runs (4 atoms, 4 bands): from 4 s (75 irreducible k-points) to 5 s (450 irreducible k-points) on 4 vCPUs (AMD EPYC), summing to 13 s.", "Together these used 6.5 vCPU-minutes."]}}